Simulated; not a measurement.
{"formula": "Sc6O", "space_group": "P-31m", "property": "magnetic moments under pressure", "method": {"name": "r²SCAN, from cells of slightly less and more volume with the shape and atoms relaxed, at 0 K", "program": "dft", "known_error": "In our tests of r²SCAN on three strongly magnetic metals, the net moment's fall with pressure was within 12% of the measured one in two of them, but three times too small in YFe₂, and in 29 crystals whose d ln m/d ln V was 1 or more, another meta-GGA found no magnetic order in half, and typically differed by a factor of two in the rest."}, "notes": ["The remaining notes are on the crystal's structure and ground state.", "r²SCAN can give a metal moments that are too large, or that the real one lacks, and can choose the wrong order."], "structure": {"cell": {"a": 5.653, "c": 5.287}, "sites": [["Sc", "6k", 0.3229, 0, 0.2492], ["O", "1a", 0, 0, 0]], "relaxed_in": "r²SCAN", "starting_structure": "a calculated one, made by putting other elements into a structure from the Materials Project or the Crystallography Open Database and relaxing it with the learned potential PET-OMat"}, "values": {"log_moment_slope_with_log_volume": -0.32, "hydrostatic_bulk_modulus_GPa": 72.6}, "ground_state": {"method": "r²SCAN", "program": "dft", "energy_above_hull_meV_per_atom": 17, "magnetic_order": "antiferromagnetic"}, "notes_on_the_results": {"notes": ["With 2% less and more volume (steps of 0.02 in ln V), and the shape and atoms relaxed, in the same magnetic order, the pressure changes by +1.51 and −1.40 GPa, which is a bulk modulus of 72.6 GPa. Each 1% of volume changes a by 0.33% and c by 0.34%.", "The integral of the spin density's size, which is 0.46 μB per atom, changes by +0.63% when squeezed and by −0.63% when stretched, so d ln m/d ln V is −0.32."]}, "run_times": {"this_property": ["r²SCAN relaxation in a fixed cell, 7 runs (14 atoms, 405 k-points, spin-polarised): from 17 s (1 step) to 29 s (3 steps) on 16 vCPUs (AMD EPYC), summing to 2.7 min."]}}